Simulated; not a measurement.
{"formula": "C17H18O2", "space_group": "P2_1", "property": "relaxed structure and formation energy", "method": {"name": "r²SCAN+rVV10", "program": "dft", "known_error": "On molecular and organic crystals with hydrogen in our tests, none with a Hubbard U, it put 14 formation energies 0.1 eV per atom below their measured enthalpies, and made volumes 5% too small, on average. Its competing phases and elements may have used any of our builds. Put on one zero, their energies agreed within 0.13 meV per atom in nine of ten, but about one magnetic run in fifty ended in another state."}, "notes": ["The hull is built from a list of measured and predicted phases of these elements, in the same method. Most of those were relaxed by a learned potential and then loosely by DFT, which in a few left the potential's cell as it was.", "The formation energy leaves out zero-point energy, which matters with so much hydrogen.", "The cohesive energy is relative to free atoms, and not to free molecules.", "An organic compound can lie far above the hull and still keep, since its bonds change only over high barriers.", "The groups are judged by their atoms' distances, and leave out bonds to metals.", "A label such as C1 counts that element's sites, in the structure's order.", "The formation energy is relative to graphite, H₂ molecules and O₂ molecules.", "Our list of phases has no other structure of this formula, so none was compared.", "In a crystal of molecules, the gap in r²SCAN+rVV10 was typically 35 to 45% narrower than by G₀W₀ in our tests."], "structure": {"cell": {"a": 6.34, "b": 10.14, "c": 10.609, "beta": 103.83}, "sites": [["C", "2a", -0.0049, 0, 0.1301], ["C", "2a", 0.0034, 0.0309, 0.2657], ["C", "2a", 0.1656, 0.1018, 0.3392], ["C", "2a", 0.1775, 0.0531, 0.0758], ["C", "2a", 0.2274, 0.671, 0.3012], ["C", "2a", 0.2589, 0.9475, 0.6281], ["C", "2a", 0.2897, 0.6897, 0.4348], ["C", "2a", 0.281, 0.178, 0.1436], ["C", "2a", 0.3544, 0.7205, 0.2219], ["C", "2a", 0.3559, 0.8235, 0.6925], ["C", "2a", 0.3505, 0.1547, 0.2904], ["C", "2a", 0.3946, 0.3085, 0.5893], ["C", "2a", 0.4248, 0.8474, 0.8398], ["C", "2a", 0.4521, 0.2798, 0.3631], ["C", "2a", 0.4552, 0.2886, 0.723], ["C", "2a", 0.4786, 0.7596, 0.4914], ["C", "2a", 0.4711, 0.2238, 0.0905], ["H", "2a", 0.127, 0.4928, 0.6946], ["H", "2a", 0.0797, 0.6167, 0.2603], ["H", "2a", 0.1163, 0.0681, 0.9714], ["H", "2a", 0.1585, 0.2569, 0.1266], ["H", "2a", 0.1639, 0.1209, 0.4396], ["H", "2a", 0.188, 0.6485, 0.4937], ["H", "2a", 0.2293, 0.7478, 0.6744], ["H", "2a", 0.2462, 0.3617, 0.5456], ["H", "2a", 0.2811, 0.8753, 0.8738], ["H", "2a", 0.3057, 0.7051, 0.1177], ["H", "2a", 0.3015, 0.9752, 0.0883], ["H", "2a", 0.3282, 0.3578, 0.3437], ["H", "2a", 0.378, 1.0235, 0.6145], ["H", "2a", 0.3542, 0.3267, 0.7843], ["H", "2a", 0.4088, 0.6441, 0.8983], ["H", "2a", 0.4133, 0.2441, -0.0131], ["H", "2a", 0.4597, 0.4294, 0.1385], ["H", "2a", 0.478, 0.078, 0.3089], ["O", "2a", 0.0654, 0.969, 0.5946], ["O", "2a", 0.152, 0.4334, 0.936]], "relaxed_in": "r²SCAN+rVV10", "before_relaxation": {"source": "a measured one from the Crystallography Open Database", "space_group": "P2_1", "cell": {"a": 6.139, "b": 11.008, "c": 10.776, "beta": 103.65}, "sites": [["C", "2a", 0.0124, 0, 0.1285], ["C", "2a", 0.025, 0.0231, 0.261], ["C", "2a", 0.1851, 0.0905, 0.3321], ["C", "2a", 0.1934, 0.0558, 0.0751], ["C", "2a", 0.2219, 0.6677, 0.311], ["C", "2a", 0.267, 0.9354, 0.6283], ["C", "2a", 0.2843, 0.684, 0.4422], ["C", "2a", 0.2901, 0.1751, 0.1415], ["C", "2a", 0.3482, 0.7168, 0.2343], ["C", "2a", 0.3527, 0.8202, 0.6941], ["C", "2a", 0.3667, 0.1505, 0.2853], ["C", "2a", 0.4001, 0.2969, 0.5813], ["C", "2a", 0.4283, 0.8434, 0.8381], ["C", "2a", 0.455, 0.2676, 0.3587], ["C", "2a", 0.463, 0.2803, 0.712], ["C", "2a", 0.4746, 0.7496, 0.4982], ["C", "2a", 0.4778, 0.2285, 0.0907], ["H", "2a", 0.0833, 0.4895, 0.7018], ["H", "2a", 0.0937, 0.6233, 0.2748], ["H", "2a", 0.1338, 0.0719, 0.985], ["H", "2a", 0.1684, 0.2349, 0.1282], ["H", "2a", 0.1838, 0.1009, 0.4176], ["H", "2a", 0.1973, 0.6503, 0.4933], ["H", "2a", 0.2299, 0.761, 0.679], ["H", "2a", 0.2709, 0.3408, 0.5462], ["H", "2a", 0.3018, 0.872, 0.8696], ["H", "2a", 0.3051, 0.7068, 0.1462], ["H", "2a", 0.3144, 0.9976, 0.0824], ["H", "2a", 0.3327, 0.327, 0.3416], ["H", "2a", 0.3731, 0.9921, 0.6171], ["H", "2a", 0.3756, 0.3127, 0.7636], ["H", "2a", 0.4032, 0.669, 0.9013], ["H", "2a", 0.4228, 0.2471, 0.0008], ["H", "2a", 0.4578, 0.4063, 0.1458], ["H", "2a", 0.4923, 0.0933, 0.2979], ["O", "2a", 0.0765, 0.9615, 0.5889], ["O", "2a", 0.134, 0.4392, 0.9379]]}}, "values": {"formation_energy_eV_per_atom": -0.13, "energy_above_hull_meV_per_atom": 165, "cohesive_energy_eV_per_atom": 4.96, "band_gap_eV": 3.24, "gap_is_direct": false, "least_direct_gap_eV": 3.27, "density_g_per_cm3": 1.28, "volume_Å3_per_atom": 8.95, "magnetic_order": "none", "covalent_groups_of_non_metals_per_formula_unit": {"C17H18O2": 1}, "dimensions_of_bonding": 0, "is_polar": true, "nearest_neighbours_Å": {"C–H": 1.08, "C–O": 1.21, "C–C": 1.34}, "neighbours": {"C1": "1 O at 1.23 Å and 2 C at 1.46 and 1.51 Å", "C2, C3, C5, C7, C9, C12 and C15": "1 H at 1.08 to 1.09 Å and 2 C at 1.34 to 1.49 Å (C–C–C 120 to 123°)", "C4, C13 and C17": "2 H at 1.09 to 1.10 Å (107 to 108° apart) and 2 C at 1.51 to 1.54 Å (C–C–C 110 to 114°)", "C6": "1 H at 1.11 Å, 1 O at 1.21 Å and 1 C at 1.49 Å (O–C–C 124°)", "C8, C10, C11 and C14": "1 H at 1.09 to 1.10 Å and 3 C at 1.49 to 1.54 Å", "C16": "3 C (2 at 1.40 and 1 at 1.51 Å)", "H1, H2, H3, H4, H5, H6, H7, H8, H9, H10, H11, H12, H13, H14, H15, H16, H17 and H18": "1 C at 1.08 to 1.11 Å", "O1 and O2": "1 C at 1.21 to 1.23 Å"}, "lowest_mixture_of_other_formulas": [{"formula": "CH4", "space_group": "I-43m", "share_of_atoms": 0.473, "formation_energy_eV_per_atom": -0.258, "structure_is_from": "the Materials Project"}, {"formula": "C", "share_of_atoms": 0.365}, {"formula": "H2O", "space_group": "R-3", "share_of_atoms": 0.162, "formation_energy_eV_per_atom": -1.067, "structure_is_from": "the Materials Project"}], "energy_above_that_mixture_meV_per_atom": 165}, "measured": ["Measured at 294 K: a = 6.139 Å, b = 11.008 Å, c = 10.776 Å and β = 103.65° (Hong et al., Organic & Biomolecular Chemistry, 2009; COD 7150696). The relaxed volume is 6.4% smaller. In the measured cell, the relaxed fractional coordinates put every atom but H within 0.18 Å of its measured place, and every H within 0.34 Å. A measured place of H is often rough, above all where it was found with X-rays, which hardly see H and put it too near the atom that it is bonded to."], "notes_on_the_results": {"notes": ["DFT reaches this structure both by itself and after a learned potential has taken the relaxation's first steps. No distortion of lower symmetry was looked for, except any that an order of spins or orbitals brings, so the crystal may be unstable against one.", "Its volume ends 6% smaller and its cell's b ends 8% shorter than in the measured structure from which it began. The calculation leaves out thermal and zero-point expansion.", "The strongest bonds, judged by their lengths, form separate C₁₇H₁₈O₂ groups, and the shortest contact between those is H–H at 2.25 Å. Between atoms other than H it is C–O at 3.12 Å.", "No moments survive from a start with parallel spins.", "The band gap is indirect, from a point near k = (0.19, 0, −0.48) to the zone-boundary point k = (0.5, 0, −0.5). The least direct gap lies at the zone-boundary point k = (0.5, 0, −0.5). Here k is in the reciprocal axes of the conventional cell."]}, "run_times": {"relaxation_and_ground_state": ["The learned potential PET-MAD, first guess at the structure, which DFT may not use (74 atoms): 45 s on 4 vCPUs (AMD EPYC).", "r²SCAN+rVV10 single point, 2 runs (74 atoms, spin-polarised): 15 s (16 k-points) and 16 s (12 k-points) on 16 vCPUs (AMD EPYC).", "r²SCAN+rVV10 relaxation, 5 runs (74 atoms): from 17 s (20 k-points, 2 steps) to 85 s (20 k-points, 14 steps) on 16 vCPUs (AMD EPYC), summing to 3.8 min.", "r²SCAN+rVV10 single point with band energies, 3 runs (74 atoms, 20 k-points): from 17 s (bands at 10 k-points) to 42 s (bands at 59 k-points) on 16 vCPUs (AMD EPYC), summing to 93 s.", "Together these used 97 vCPU-minutes."]}}